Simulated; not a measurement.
{"formula": "Bi2S6O21", "space_group": "P-1", "property": "point defect", "of": {"defect": "Zr on Bi's site", "site": ["Bi", "2i", 0.3326, 0.4138, 0.7196]}, "method": {"name": "r²SCAN supercell at one k-point, searched from several starting structures in PBEsol, corrected for its size, and set against HSE06's band edges", "program": "VASP 6.6.1, with our DFT code for the band edges and the permittivity, and pydefect 0.10.1 for the correction", "known_error": "Twenty donors' levels were 0.15 eV from measured ones on average, but the seven deeper than 0.1 eV were 0.4 off and the worst 1.4; formation energies were 0.5 eV off for Schottky and Frenkel pairs, nearly all in halides, and a like calculation of neutral oxygen vacancies was 0.8 eV off."}, "notes": ["The band edges are HSE06's, by our DFT code, 6.0 eV apart. Aligned by the mean electrostatic potential, HSE06's valence-band top lies 0.78 eV below r²SCAN's, and its conduction-band bottom 0.32 eV above r²SCAN's, whose gap is 4.86 eV with the supercell's settings. These values leave out spin–orbit coupling, which narrows the ground state's gap by 1.14 eV. Unless it is said below, a deep level stays put while those edges move, so its depth changes by that edge's shift.", "Only the nearest neighbours are listed, so longer bonds may be left out. An element's sites are numbered in the order in which the structure lists them.", "The remaining notes are on the crystal's structure and ground state.", "With spin–orbit coupling a gap in r²SCAN is usually too narrow, so it needn't be nearer the real one than the gap without."], "caution": "Some of these results are doubtful; see the notes after them.", "structure": {"cell": {"a": 6.623, "b": 10.239, "c": 11.66, "alpha": 90.78, "beta": 96.42, "gamma": 94.46}, "sites": [["Bi", "2i", 0.0821, 0.0927, 0.2639], ["Bi", "2i", 0.3326, 0.4138, 0.7196], ["S", "2i", 0.0812, 0.8112, 0.4512], ["S", "2i", 0.1413, 0.445, 0.2375], ["S", "2i", 0.172, 0.1672, 0.9297], ["S", "2i", 0.2023, 0.6686, 0.9063], ["S", "2i", 0.4268, 0.0694, 0.7733], ["S", "2i", 0.4586, 0.7022, 0.5398], ["O", "2i", 0.0028, 0.9106, 0.1304], ["O", "2i", 0.0054, 0.5087, 0.6904], ["O", "2i", 0.0236, 0.422, 0.1108], ["O", "2i", 0.0314, 0.8035, 0.569], ["O", "2i", 0.0747, 0.2476, 0.6344], ["O", "2i", 0.16, 0.9409, 0.42], ["O", "2i", 0.1761, 0.7761, 0.8259], ["O", "2i", 0.1834, 0.1666, 0.0529], ["O", "2i", 0.206, 0.2969, 0.8826], ["O", "2i", 0.2148, 0.3203, 0.2734], ["O", "2i", 0.2256, 0.703, 0.0254], ["O", "2i", 0.2433, 0.0081, 0.707], ["O", "2i", 0.2609, 0.7162, 0.442], ["O", "2i", 0.306, 0.5423, 0.2217], ["O", "2i", 0.3455, 0.5789, 0.8708], ["O", "2i", 0.3702, 0.0881, 0.9049], ["O", "2i", 0.3736, 0.6258, 0.6294], ["O", "2i", 0.4087, 0.0141, 0.2096], ["O", "2i", 0.4178, 0.3733, 0.5282], ["O", "2i", 0.4577, 0.1683, 0.426], ["O", "2i", 0.4846, 0.1992, 0.7338]], "relaxed_in": "r²SCAN", "starting_structure": "a calculated one from the Materials Project"}, "values": {"stable_charges": null, "transition_levels": null, "formation_energy_with_fermi_level_at_valence_band_top_eV": null, "formation_energy_with_fermi_level_in_mid_gap_eV": null}, "ground_state": {"method": "r²SCAN", "program": "our DFT code", "energy_above_hull_meV_per_atom": 0, "magnetic_order": "none"}, "notes_on_the_results": {"notes": ["Charges from +1 to −3 were calculated, in a supercell of 116 atoms whose images lie 11.8 Å apart. There, at one mean-value k-point, away from Γ, VASP relaxed 93 defect structures with PBEsol, and then, with r²SCAN, the best at each charge that the defect held. A relaxation stops, often at its first step in the second functional, once it is predicted to gain under 4 meV more in the first or 8 meV in the second, and that gain is counted. One that runs out of steps may have up to 50 meV left. The size correction (after Kumagai and Oba) uses a static permittivity of 9.9 to 17.2 by axis. Each of two sites of Bi had its own search through the charges. The numbers here are for the site Bi2, on which the defect costs least in PBEsol at a charge of +1.", "The defect's levels aren't settled, since at a charge of −3 the whole cell rearranged.", "The study goes on without counting those runs of the defect, so none of the numbers below is settled. As the Fermi level rises through the gap, the defect's charge goes from +1 to −1, then −3. (+1/−1) lies 3.60 eV above the valence-band top and 2.35 eV below the conduction-band bottom. It takes more than one electron at once (negative U), and there the charge 0 lies 0.97 eV higher. (−1/−3) lies 3.78 eV above the valence-band top and 2.17 eV below the conduction-band bottom. It takes more than one electron at once (negative U), and there the charge −2 lies 0.56 eV higher.", "At a charge of +1, it has 8 O at 2.16 to 2.26 Å, where Bi had 8 O at 2.40 to 2.49 Å. At a charge of −1, it has 9 O at 2.16 to 2.38 Å, where Bi had 8 O at 2.40 to 2.49 Å, and lies 0.3 Å off the site, and 2 O atoms have moved 1.2 to 1.5 Å off their sites. At a charge of −3, it has 8 O at 1.99 to 2.40 Å, where Bi had 8 O at 2.40 to 2.49 Å, and lies 0.4 Å off the site, and one O atom has moved 1.4 Å off its site.", "Formation energy, not settled: 0.79 eV with the Fermi level in mid-gap (−2.18 eV at the valence-band top and −5.27 eV at the conduction-band bottom), under the conditions of growth that favour the defect most, with chemical potentials, counted from the elements at 0 K, of −10.84 eV for Zr and −4.29 eV for Bi, in equilibrium with solid SO₃ from the Materials Project, solid SO₂ from the Materials Project and solid Zr(SO₄)₂ from the Materials Project. Where the energy is below zero, the defect would form until it had moved the Fermi level.", "At a charge of −3 at least one starting structure didn't settle, or rearranged the whole cell, and is left out. Where Zr has a partly filled d or f shell, its levels are less sure, since r²SCAN misplaces such a shell.", "The levels on the other site are only for information, and are from r²SCAN's energies, counted from HSE06's valence-band top. On Bi1 it costs 0.43 eV more in mid-gap, and has (+1/−1) at 3.65 eV; (−1/−2) at 5.22 eV, though that isn't settled. On Bi1 the levels aren't settled, since at a charge of −1 a run didn't finish or didn't settle, and at a charge of −3 the whole cell rearranged. Started from the same rearrangement, the perfect supercell gains nothing that matters in PBEsol, so the rearrangement is the defect's own, and reaches too far for this cell. So a lower state on another site may have been missed.", "These further numbers aren't settled. Another state at a charge of −3 isn't counted, since the whole cell rearranged. If it is counted, then by r²SCAN's own states, at +1, 0, −1, −2 and −3, (+1/−3) lies 2.35 eV below the conduction-band bottom.", "The remaining notes are on the crystal's structure and ground state.", "The ground state's band edges weren't searched for again with spin–orbit coupling, so its gap with that may be too wide.", "Without spin–orbit coupling, a wide gap in r²SCAN of an oxide of Bi is typically within about 10% of the measured edge of absorption."]}, "run_times": {"this_property": ["Our DFT code, r²SCAN single point, 2 runs (58 atoms): 15 s (16 k-points) and 37 s (60 k-points) on 16 vCPUs (AMD EPYC).", "Our DFT code, HSE06 single point with band energies (58 atoms, 8 k-points, bands at 4 k-points): 5.1 min on 32 vCPUs (AMD EPYC).", "Our DFT code, r²SCAN single point with band energies (58 atoms, 30 k-points, bands at 4 k-points): 27 s on 16 vCPUs (AMD EPYC).", "Our DFT code, r²SCAN DFPT Γ-point phonons, permittivity and Born charges with their ground state (58 atoms, 16 k-points, further k-points of its own for the field's response): 5.3 min on 16 vCPUs (AMD EPYC).", "pydefect, finite-size charge corrections, 91 runs: 2 to 5 s each on 4 vCPUs, summing to 4.4 min.", "Its runs, timed or not, include those on the perfect crystal, and any on an element, but not those behind its hull of competing phases."]}}